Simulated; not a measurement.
{"formula": "PrCoGe3", "space_group": "I4mm", "property": "electric field gradients and quadrupole couplings", "method": {"name": "r²SCAN", "program": "our DFT code", "known_error": "In our tests on 74 crystals, 83 quadrupole couplings of various elements lay typically 10% from the measured ones, and within 25% four times in five, though small ones can be far off."}, "notes": ["The gradients are for atoms at rest. Vzz is the tensor's principal value of largest size. A coupling is the size of eQVzz/h, for the isotope's tabulated quadrupole moment Q (Stone, IAEA, INDC(NDS)-0833, 2021). A site's number counts its element's sites in the structure's order.", "In our tests on five metals of lanthanides with 4f in the core, each relaxed in both codes, our DFT code's and VASP's gradients at atoms other than the lanthanide and Pt differed by up to a quarter, and small ones and their asymmetries by more.", "Any hyperfine field from the 4f moments of Pr is left out.", "The remaining notes are on the crystal's structure and ground state.", "Pr is calculated as trivalent, with its 4f electrons held in the core, so their moment and levels are left out. Its PAW file is pslibrary's, regenerated with an added f projector that was set by agreement with VASP."], "caution": "Some of these results are doubtful; see the notes after them.", "structure": {"cell": {"a": 4.315, "c": 9.836}, "sites": [["Pr", "2a", 0, 0, 0], ["Co", "2a", 0, 0, 0.3337], ["Ge", "2a", 0, 0, 0.5655], ["Ge", "4b", 0, 0.5, 0.2416]], "relaxed_in": "r²SCAN", "starting_structure": "a calculated one from the Materials Project"}, "values": {"sites": {"Pr": {"Vzz_1e21_V_per_m2": null}, "Co": {"Vzz_1e21_V_per_m2": -2.68, "asymmetry": 0.0, "Vzz_axis": "along c (towards a neighbouring Ge)", "isotope": "59Co", "quadrupole_coupling_size_MHz": 27.2, "highest_NQR_line_MHz": 5.82}, "Ge1": {"Vzz_1e21_V_per_m2": -7.78, "asymmetry": 0.0, "isotope": "73Ge", "quadrupole_coupling_size_MHz": 36.9, "highest_NQR_line_MHz": 6.15}, "Ge2": {"Vzz_1e21_V_per_m2": 15.9, "asymmetry": 0.41, "isotope": "73Ge", "quadrupole_coupling_size_MHz": 75.3, "highest_NQR_line_MHz": 12.4}}}, "ground_state": {"method": "r²SCAN", "program": "our DFT code", "energy_above_hull_meV_per_atom": 0, "magnetic_order_without_4f_moments": "none"}, "notes_on_the_results": {"notes": ["In 10²¹ V/m², Vzz comes out as +0.31 (asymmetry 0.00) at Pr. That isn't given as a value, since the 4f electrons are frozen as a round shell, which leaves out their own gradient.", "By Löwdin's projections, Co's d orbitals hold 8.04 electrons, and dxy + dx²−y² − (dxz + dyz)/2 − dz² is −0.07, with z along the axis of Vzz. These counts move charge from anions to cations, so they compare only between sites with like neighbours, and to about 0.03 electron. A positive imbalance makes Vzz more positive, but uneven p orbitals, which aren't counted, often outweigh it.", "At Ge1 and Ge2, a coarser mesh of k-points may change the gradient by up to a quarter, or by 0.04 × 10²¹ V/m² where it is small.", "The remaining notes are on the crystal's structure and ground state.", "Learned potentials relaxed some other structures of this formula and put them higher, and DFT didn't calculate them, so one may still be lower."]}, "run_times": {"this_property": ["Our DFT code, r²SCAN single point with electric field gradients, 2 runs (5 atoms): 27 s (2,025 k-points) and 57 s (4,500 k-points) on 4 vCPUs (AMD EPYC).", "Our DFT code, r²SCAN single point (5 atoms, 972 k-points): 23 s on 4 vCPUs (AMD EPYC).", "Together these used 7.1 vCPU-minutes."]}}